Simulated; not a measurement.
{"material": "amorphous SiO₂/largely crystalline HfO₂ with an oxide layer of 75% Tc and 25% Ge", "family": "dipole layers between amorphous silica and largely crystalline hafnia", "design": {"dopant": "Ge", "codopant": "Tc", "share": 75}, "added_cations_1e14_per_cm2": {"Ge": 1.81, "Tc": 5.44}, "method": "Learned potentials made this structure. NEP89 quenched the two films, and PET-MAD relaxed them, and then, with every mass set to 25 u, melted the middle of the stack at 5000 K, held it at 3200 K for 4.5 ps, cooled it to 1400 K in 9 ps and then to 100 K, and relaxed it. r²SCAN at 500 eV (PAW, Γ point, dipole correction) then relaxed it for up to 12 steps, towards 0.12 eV/Å. Atoms tagged 0 stayed where the potentials put them, and those tagged 2 moved as one body. The undoped stacks' and crystalline oxides' values were calculated beforehand in the DFT code, with the same PAW files. A threshold shift is the vacuum step of a blank, which is the same stack with a layer of HfO₂, less this stack's. In trials with Tc alone, no chain of bonds joined the silica to the hafnia in 8 of 11 cells. The shift of such a cell is that of two separate faces with the oxide between them, and not of a bonded gate stack.", "check_against_measurements": "This method missed its check: for six elements, differences between mean shifts were 0.32 V off, where 0.25 was allowed and predicting no change gives 0.44. That supports a large change's direction, and not its size. The other quantities are unchecked. No measured shift was compared for Ge. No measured shift was compared for Tc.", "limits": "There is no silicon channel, gate metal or fixed charge, and the layer was put at the interface by hand. The potentials have no explicit long-range electrostatics. PET-MAD's energies favour large dipoles more than r²SCAN's do, so it probably exaggerates differences between layers. The slab's free faces can set its gap. The melt's height is fixed by an assumed volume for each oxide, which the added thickness mostly repeats.", "note": "This is one small glass. Its step scatters from glass to glass by 0.6 to 1.2 V, depending on the layer, so only the mean of many is a prediction. A state's shares are as the DFT code divides it among the atoms, and another division would give other shares.", "zero_of_the_shifts": "The blank only adds HfO₂ to HfO₂, which should shift nothing, yet its vacuum step lies 0.26 ± 0.05 V from that of the stack with no layer, for an unknown cause. So the zero of these shifts is unsure by about that much, and those from the blank were mostly more negative than the measured ones.", "left_out_of_the_mean_because": "the gap was under 0.2 eV", "r2SCAN": {"vacuum_step_hafnia_less_silica_eV": 0.592, "slab_gap_eV": 0.035, "highest_filled_state_shares": {"O": 0.94, "Si": 0.0, "Hf": 0.05, "Ge": 0.0, "Tc": 0.0}, "lowest_empty_state_shares": {"O": 0.48, "Si": 0.01, "Hf": 0.0, "Ge": 0.02, "Tc": 0.49}, "threshold_shift_V": -2.433, "largest_force_left_eV_per_angstrom": 0.548, "dopants": {"Ge": {"effective_coordination_number": 3.98, "oxygen_bond_angstrom": 1.755, "share_of_its_oxygens_on_Si": 0.62, "share_of_its_oxygens_on_Hf": 0.0}, "Tc": {"effective_coordination_number": 3.81, "oxygen_bond_angstrom": 1.718, "share_of_its_oxygens_on_Si": 0.08, "share_of_its_oxygens_on_Hf": 0.25}}, "Si_O_Si_bridges": 44, "oxygens_on_one_Si": 8, "O_O_bonds": 0}, "structure_from_the_learned_potentials": {"cell_angstrom": [10.5, 10.5, 32.0], "elements": "O Si O Si O O Si Si O Si O Si O O O O Si O O O O Si Si O O O Si O O O O O Si O O O O Si O O O O Si O O Si Si Si O O O Si O O Si O O O O O O Si Si O O O O O Si Si Si Si O Hf O O Hf O O O Hf Hf O O O Hf O Hf O Hf O O Hf O O O O Hf O O O O O Hf Hf O O Hf Hf O O Hf Hf O Hf O O Hf O O O O O O O O Hf O Hf O Hf O O O O O O Hf O O O Hf Hf Hf O O O Ge Tc O O O O O O O Ge O O Tc O O Tc O O O O Tc O O Tc Tc O O O O O", "tags": "001110000111110001010111100110010101011101101011111100110110000000000011112222222112121111212222121111112121222222222121111222211122121211112111111111111111111111111111111111111", "positions_angstrom": [[10.264, 2.8, 5.553], [2.263, 7.018, 7.098], [5.824, 5.209, 12.484], [7.041, 0.391, 12.258], [3.166, 6.72, 11.394], [3.798, 2.827, 8.343], [10.419, 5.594, 7.593], [8.931, 3.667, 6.062], [3.517, 6.931, 6.095], [6.03, 4.542, 10.968], [4.314, 0.949, 10.193], [3.771, 2.436, 9.901], [7.593, 4.094, 10.96], [4.24, 8.806, 10.095], [2.628, 7.058, 8.678], [5.298, 7.05, 7.919], [6.586, 6.3, 8.511], [8.405, 10.184, 12.812], [7.691, 7.498, 8.576], [6.351, 2.607, 17.087], [1.378, 5.684, 6.915], [1.788, 1.303, 13.799], [4.458, 10.132, 13.814], [8.934, 2.173, 9.781], [0.195, 0.151, 11.264], [4.754, 1.205, 6.401], [3.985, 2.627, 6.738], [6.51, 10.209, 10.875], [1.77, 2.554, 12.78], [5.816, 10.239, 8.372], [1.142, 0.468, 6.184], [10.305, 8.579, 12.919], [9.658, 3.0, 8.624], [4.462, 8.607, 13.604], [2.437, 2.69, 6.19], [1.775, 4.645, 11.182], [10.167, 6.987, 8.37], [10.025, 10.149, 12.695], [4.821, 3.487, 10.683], [6.765, 7.893, 12.241], [7.506, 3.908, 5.276], [1.568, 8.519, 10.597], [5.21, 10.124, 9.901], [3.308, 9.922, 7.494], [10.116, 3.229, 11.639], [5.055, 7.336, 6.331], [0.488, 9.597, 10.043], [9.088, 7.552, 9.414], [6.071, 5.783, 9.95], [7.646, 1.894, 12.084], [9.474, 9.049, 9.805], [2.246, 5.713, 12.29], [1.452, 8.335, 6.59], [1.031, 9.946, 8.59], [2.961, 7.777, 10.142], [2.179, 2.386, 10.293], [5.306, 8.948, 6.108], [0.849, 6.243, 12.918], [9.19, 6.704, 10.818], [5.923, 6.235, 5.466], [10.247, 4.506, 8.776], [1.723, 9.815, 7.168], [6.281, 4.722, 6.037], [6.855, 5.044, 7.526], [4.933, 3.802, 6.109], [8.547, 2.899, 7.445], [9.44, 5.187, 6.372], [0.447, 2.175, 8.039], [0.943, 2.064, 6.469], [4.836, 10.209, 7.066], [1.249, 3.149, 11.396], [8.585, 2.838, 11.203], [4.708, 8.546, 19.531], [0.763, 9.285, 21.529], [0.686, 6.405, 26.661], [0.681, 8.847, 26.722], [9.436, 2.459, 26.299], [2.432, 6.454, 24.702], [4.181, 6.404, 26.659], [2.433, 1.206, 24.718], [2.432, 7.7, 26.291], [7.966, 3.986, 21.209], [0.694, 7.804, 22.888], [9.432, 9.179, 24.909], [7.702, 7.809, 22.909], [5.935, 2.459, 26.3], [4.121, 2.596, 22.829], [5.996, 1.506, 22.635], [7.577, 5.286, 22.914], [2.536, 6.73, 22.543], [5.929, 6.458, 24.701], [9.489, 5.417, 21.096], [0.685, 5.041, 25.184], [2.433, 3.924, 24.902], [7.684, 8.847, 26.724], [0.683, 3.603, 26.718], [7.649, 0.19, 23.035], [9.433, 7.702, 26.292], [9.599, 2.84, 21.017], [2.446, 5.387, 21.09], [5.983, 3.165, 21.32], [1.992, 2.221, 15.148], [5.281, 0.703, 20.844], [9.395, 6.801, 22.574], [4.183, 10.293, 25.2], [2.407, 8.187, 21.052], [9.436, 6.454, 24.705], [2.385, 1.539, 22.64], [7.684, 10.295, 25.202], [5.934, 3.929, 24.905], [7.684, 1.161, 26.677], [2.434, 2.456, 26.3], [0.683, 10.293, 25.201], [9.437, 3.925, 24.901], [7.686, 5.041, 25.181], [0.686, 1.16, 26.677], [4.181, 8.845, 26.72], [9.406, 1.414, 22.581], [4.184, 1.159, 26.676], [7.43, 3.572, 19.341], [4.239, 5.365, 23.005], [4.424, 3.273, 15.038], [2.911, 9.964, 17.66], [5.934, 9.183, 24.913], [7.687, 3.604, 26.715], [5.934, 1.21, 24.718], [5.932, 7.701, 26.291], [10.017, 5.655, 17.039], [4.006, 3.972, 21.272], [7.804, 2.631, 22.778], [4.183, 5.04, 25.183], [2.432, 9.179, 24.909], [0.649, 2.6, 22.927], [9.434, 1.206, 24.719], [0.73, 5.31, 23.056], [7.681, 6.406, 26.655], [4.191, 0.047, 23.092], [4.042, 9.579, 21.301], [0.674, 0.044, 23.107], [4.53, 0.181, 15.445], [4.182, 3.602, 26.716], [5.973, 2.249, 19.374], [0.696, 4.088, 21.428], [6.075, 6.784, 22.711], [9.777, 0.147, 20.934], [4.082, 6.113, 18.424], [7.615, 0.715, 19.958], [2.733, 3.806, 14.885], [4.487, 9.973, 17.082], [8.601, 6.243, 13.388], [2.351, 0.169, 21.122], [4.399, 3.364, 19.356], [5.621, 5.22, 16.615], [0.861, 4.329, 19.046], [5.497, 0.453, 18.092], [5.052, 8.408, 16.87], [9.899, 6.991, 12.395], [2.318, 2.88, 21.078], [9.532, 8.265, 20.974], [8.304, 9.616, 20.113], [6.312, 6.982, 14.765], [5.783, 0.471, 13.259], [5.947, 3.764, 15.889], [2.952, 4.974, 13.583], [6.945, 8.72, 20.672], [10.3, 2.983, 16.91], [0.363, 0.509, 13.798], [0.569, 4.394, 17.36], [6.704, 6.885, 18.334], [2.088, 4.642, 16.309], [5.302, 6.915, 19.235], [6.813, 6.572, 13.247], [4.409, 7.932, 22.5], [5.622, 5.97, 20.738], [3.05, 0.395, 13.416], [8.576, 9.169, 18.531], [7.194, 3.999, 14.774]]}, "structure_after_r2SCAN": {"cell_angstrom": [10.5, 10.5, 32.0], "elements": "O Si O Si O O Si Si O Si O Si O O O O Si O O O O Si Si O O O Si O O O O O Si O O O O Si O O O O Si O O Si Si Si O O O Si O O Si O O O O O O Si Si O O O O O Si Si Si Si O Hf O O Hf O O O Hf Hf O O O Hf O Hf O Hf O O Hf O O O O Hf O O O O O Hf Hf O O Hf Hf O O Hf Hf O Hf O O Hf O O O O O O O O Hf O Hf O Hf O O O O O O Hf O O O Hf Hf Hf O O O Ge Tc O O O O O O O Ge O O Tc O O Tc O O O O Tc O O Tc Tc O O O O O", "tags": "001110000111110001010111100110010101011101101011111100110110000000000011112222222112121111212222121111112121222222222121111222211122121211112111111111111111111111111111111111111", "positions_angstrom": [[10.264, 2.8, 5.553], [2.263, 7.018, 7.098], [5.819, 5.129, 12.459], [7.088, 0.37, 12.283], [3.182, 6.725, 11.395], [3.798, 2.827, 8.343], [10.419, 5.594, 7.593], [8.931, 3.667, 6.062], [3.517, 6.931, 6.095], [6.054, 4.514, 10.947], [4.33, 0.937, 10.186], [3.789, 2.425, 9.898], [7.626, 4.081, 10.927], [4.248, 8.801, 10.088], [2.628, 7.058, 8.678], [5.298, 7.05, 7.919], [6.586, 6.3, 8.511], [8.482, 10.202, 12.811], [7.691, 7.498, 8.576], [6.894, 2.546, 16.843], [1.378, 5.684, 6.915], [1.877, 1.386, 13.879], [4.562, 10.21, 14.006], [8.949, 2.154, 9.77], [0.243, 0.155, 11.281], [4.754, 1.205, 6.401], [3.985, 2.627, 6.738], [6.514, 10.174, 10.913], [1.826, 2.527, 12.758], [5.816, 10.239, 8.372], [1.142, 0.468, 6.184], [10.388, 8.609, 12.955], [9.658, 3.0, 8.624], [4.527, 8.673, 13.86], [2.437, 2.69, 6.19], [1.811, 4.638, 11.203], [10.167, 6.987, 8.37], [10.111, 10.182, 12.744], [4.85, 3.464, 10.652], [6.661, 7.754, 12.402], [7.506, 3.908, 5.276], [1.573, 8.511, 10.59], [5.227, 10.112, 9.915], [3.308, 9.922, 7.494], [10.148, 3.206, 11.622], [5.055, 7.336, 6.331], [0.498, 9.603, 10.053], [9.093, 7.565, 9.423], [6.084, 5.768, 9.942], [7.661, 1.88, 12.054], [9.483, 9.069, 9.795], [2.277, 5.713, 12.308], [1.452, 8.335, 6.59], [1.031, 9.946, 8.59], [2.968, 7.774, 10.147], [2.2, 2.387, 10.279], [5.306, 8.948, 6.108], [0.87, 6.239, 12.912], [9.202, 6.754, 10.848], [5.923, 6.235, 5.466], [10.247, 4.506, 8.776], [1.723, 9.815, 7.168], [6.281, 4.722, 6.037], [6.855, 5.044, 7.526], [4.933, 3.802, 6.109], [8.547, 2.899, 7.445], [9.44, 5.187, 6.372], [0.447, 2.175, 8.039], [0.943, 2.064, 6.469], [4.836, 10.209, 7.066], [1.288, 3.139, 11.404], [8.614, 2.823, 11.194], [5.545, 8.668, 19.635], [1.568, 9.318, 21.645], [1.481, 6.48, 26.781], [1.476, 8.922, 26.843], [10.231, 2.534, 26.42], [3.227, 6.529, 24.823], [4.977, 6.479, 26.78], [3.228, 1.282, 24.839], [3.227, 7.775, 26.412], [8.74, 4.03, 21.31], [1.509, 7.886, 23.028], [10.227, 9.254, 25.03], [8.493, 7.884, 22.939], [6.73, 2.534, 26.42], [4.889, 2.664, 22.918], [6.761, 1.588, 22.776], [8.383, 5.343, 23.031], [3.332, 6.775, 22.656], [6.725, 6.533, 24.822], [10.266, 5.444, 21.203], [1.48, 5.117, 25.305], [3.228, 4.0, 25.023], [8.479, 8.922, 26.845], [1.478, 3.679, 26.839], [8.439, 0.259, 23.147], [10.228, 7.778, 26.413], [10.362, 2.865, 21.144], [3.212, 5.44, 21.182], [6.754, 3.216, 21.417], [2.11, 2.393, 15.166], [6.197, 0.718, 20.969], [10.202, 6.878, 22.658], [4.978, 10.368, 25.321], [3.23, 8.242, 21.188], [10.231, 6.53, 24.826], [3.151, 1.596, 22.759], [8.479, 10.37, 25.323], [6.73, 4.004, 25.026], [8.48, 1.237, 26.798], [3.229, 2.532, 26.421], [1.478, 10.369, 25.322], [10.232, 4.0, 25.021], [8.482, 5.116, 25.302], [1.482, 1.235, 26.797], [4.976, 8.92, 26.841], [10.186, 1.459, 22.708], [4.98, 1.234, 26.796], [8.216, 3.537, 19.422], [5.037, 5.429, 23.073], [4.533, 3.657, 15.486], [3.359, 9.799, 17.886], [6.729, 9.258, 25.033], [8.482, 3.679, 26.836], [6.729, 1.286, 24.839], [6.728, 7.776, 26.412], [10.393, 6.051, 17.721], [4.754, 4.018, 21.351], [8.572, 2.687, 22.897], [4.978, 5.116, 25.304], [3.227, 9.255, 25.03], [1.424, 2.678, 23.059], [10.229, 1.281, 24.84], [1.527, 5.394, 23.16], [8.476, 6.482, 26.776], [4.987, 0.126, 23.202], [4.848, 9.642, 21.439], [1.449, 0.125, 23.199], [4.708, 0.331, 15.59], [4.978, 3.677, 26.837], [6.739, 2.253, 19.525], [1.459, 4.133, 21.57], [6.88, 6.82, 22.839], [10.498, 0.177, 21.024], [4.958, 6.23, 18.623], [8.44, 0.61, 19.554], [2.852, 3.987, 15.026], [4.877, 10.064, 17.215], [8.668, 6.271, 13.462], [3.166, 0.23, 21.234], [5.191, 3.403, 19.438], [6.476, 5.202, 16.932], [1.442, 4.25, 19.136], [5.808, 0.637, 18.188], [5.656, 8.607, 16.924], [9.921, 7.034, 12.439], [3.074, 2.926, 21.179], [10.439, 8.247, 21.033], [9.258, 9.628, 19.988], [6.193, 6.838, 14.803], [5.864, 0.475, 13.315], [6.291, 3.867, 15.965], [3.016, 4.993, 13.587], [7.936, 8.65, 20.459], [10.307, 3.413, 17.053], [0.454, 0.56, 13.837], [0.794, 4.646, 17.604], [7.496, 7.08, 18.274], [2.124, 4.921, 16.318], [6.213, 7.064, 19.344], [6.834, 6.39, 13.351], [5.248, 7.993, 22.584], [6.621, 6.08, 20.795], [3.151, 0.463, 13.592], [9.844, 9.087, 18.528], [7.198, 4.165, 14.54]]}, "run_times": ["melt and quench of 2 cells with the learned potential PET-MAD, 64 runs (177 atoms): 2,318 to 9,558 s each on 4 vCPUs (AMD EPYC, Intel Xeon).", "r²SCAN relaxation, 124 runs (177 atoms): 171 to 2,116 s each on 16 vCPUs (AMD EPYC, Intel Xeon).", "HSE06 single point, 3 runs (177 atoms): 938 to 993 s each on 16 vCPUs (AMD EPYC)."]}